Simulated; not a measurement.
{"material": "Fd-3m C(111) on Fm-3m Pt(111)", "what": "A dielectric film's permittivity, and the inverse capacitance of its ideal interface, calculated in r²SCAN+rVV10", "check_against_measurements": "The interface capacitance from this method failed its check against measurements, so it is only an ideal, abrupt interface's and shouldn't be taken for a real device's. On six measured capacitors it did worse than guessing, being about 60 m²/F too low for two of amorphous Al₂O₃, for which sapphire stood in, and from 7 too low to 9 too high for the others. The permittivities were far better than guessing, but also missed the bars that were set beforehand: the static one through a few crystals with soft modes, and the electronic one narrowly.", "cell": {"method": "Both lattices are from r²SCAN+rVV10 in VASP, and the electrode is strained to fit the film. This is the pair's smallest fit, whose faces needn't be those that would grow. The learned potential PET-MAD, with D3's dispersion, relaxed 32 placings and chose the endings and how the two lie. r²SCAN+rVV10 in our DFT code then relaxed the stack to 0.01 eV/Å, within any symmetry that it nearly had, and with the electrode's last 3 Å held where that potential left it. The DFT runs have no spin. It wasn't searched for unstable modes, and nothing tests whether the two would react.", "film": {"bulk_lattice_lengths_A": [3.559, 3.559, 3.559], "atoms": 92, "thickness_between_outer_atoms_A": 22.1, "plane_at_the_interface_before_relaxing": "4 C"}, "electrode": {"bulk_lattice_lengths_A": [3.935, 3.935, 3.935], "atoms": 15, "thickness_between_outer_atoms_A": 8.6, "plane_at_the_interface_before_relaxing": "3 Pt", "strain_in_the_plane": "+4.4% and +4.4%"}, "shortest_distance_across": "2.09 Å, from the electrode's Pt to the film's C"}, "warnings": ["Hydrogen closes the film's outer face."], "with_frozen_ions": {"method": "r²SCAN+rVV10, with electrons and then holes drawn in by a charged sheet over the film. The ions are frozen.", "program": "our DFT code", "no_value": "The gate changed the filling of the film's own levels by more than our limit, which is 2% of the added carriers, with both electrons and holes. That says nothing of a real stack's leakage, since this functional's gaps are too narrow and the levels may belong to the film's cut faces."}, "bulk_crystal": {"method": "The dielectric response of the film's bulk crystal in r²SCAN+rVV10, along the film's normal, at 0 K and in a fixed cell", "program": "our DFT code", "known_error": "Against measurements, the electronic value was 5% too high on average (41 crystals). The static one was a median of 5% off (43), but up to 60% too high where a mode is soft, and over three times too high in rutile.", "pressure_at_this_lattice_GPa": -0.5, "static_permittivity": 5.79, "electronic_permittivity": 5.79}, "structure": {"about": "As relaxed above. The first 92 atoms are the film's.", "cell_in_the_plane_A": [[5.033, 0.0], [-2.516, 4.359]], "symbols": "C C C C C C C C C C C C C C C C C C C C C C H C C C C C C C C C C C C C C C C C C C C C C H C C C C C C C C C C C C C C C C C C C C C C H C C C C C C C C C C C C C C C C C C C C C C H Pt Pt Pt Pt Pt Pt Pt Pt Pt Pt Pt Pt Pt Pt Pt", "positions_A": "0.00 0.00 37.66; 1.26 0.73 37.17; 1.26 0.73 35.63; 0.00 1.45 35.11; 0.00 1.45 33.57; 0.00 0.00 33.06; 0.00 0.00 31.52; 1.26 0.73 31.01; 1.26 0.73 29.47; 0.00 1.45 28.95; 0.00 1.45 27.41; 0.00 0.00 26.90; 0.00 0.00 25.36; 1.26 0.73 24.84; 1.26 0.73 23.30; 0.00 1.45 22.79; 0.00 1.45 21.25; -0.01 0.00 20.74; 5.02 0.00 19.19; 1.25 0.71 18.69; 1.24 0.71 17.11; 0.00 1.45 16.65; 0.00 0.00 38.77; -1.26 2.18 37.66; 0.00 2.91 37.17; 0.00 2.91 35.63; -1.26 3.63 35.11; -1.26 3.63 33.57; -1.26 2.18 33.06; -1.26 2.18 31.52; 0.00 2.91 31.01; 0.00 2.91 29.47; -1.26 3.63 28.95; -1.26 3.63 27.41; -1.26 2.18 26.90; -1.26 2.18 25.36; 0.00 2.91 24.84; 0.00 2.91 23.30; -1.26 3.63 22.79; -1.26 3.63 21.25; -1.26 2.18 20.74; -1.26 2.18 19.19; 0.01 2.90 18.69; 0.02 2.91 17.11; -1.24 3.59 16.64; -1.26 2.18 38.77; 2.51 0.00 37.66; 3.77 0.73 37.17; 3.77 0.73 35.63; 2.51 1.45 35.11; 2.51 1.45 33.57; 2.51 0.00 33.06; 2.51 0.00 31.52; 3.77 0.73 31.01; 3.77 0.73 29.47; 2.51 1.45 28.95; 2.51 1.45 27.41; 2.51 0.00 26.90; 2.51 0.00 25.36; 3.77 0.73 24.84; 3.77 0.73 23.30; 2.52 1.45 22.79; 2.52 1.45 21.25; 2.51 0.00 20.74; 2.51 0.00 19.19; 3.77 0.74 18.69; 3.76 0.75 17.11; 2.47 1.46 16.64; 2.51 0.00 38.77; 1.26 2.18 37.66; 2.51 2.91 37.17; 2.51 2.91 35.63; 1.26 3.63 35.11; 1.26 3.63 33.57; 1.26 2.18 33.06; 1.26 2.18 31.52; 2.51 2.91 31.01; 2.51 2.91 29.47; 1.26 3.63 28.95; 1.26 3.63 27.41; 1.26 2.18 26.90; 1.26 2.18 25.36; 2.51 2.91 24.84; 2.51 2.91 23.30; 1.26 3.63 22.79; 1.26 3.63 21.25; 1.26 2.18 20.74; 1.26 2.17 19.19; 2.51 2.91 18.69; 2.51 2.91 17.12; 1.28 3.67 16.64; 1.26 2.18 38.77; 0.84 2.91 6.00; 1.68 1.45 8.17; 0.00 4.36 10.27; 0.81 2.86 12.42; 1.58 4.17 14.63; -1.68 4.36 6.00; -0.84 2.91 8.17; 0.00 1.45 10.27; 0.81 0.05 12.42; 1.88 1.46 14.63; 3.35 1.45 6.00; 1.68 4.36 8.17; 2.51 2.91 10.28; 3.41 1.45 12.42; -0.95 3.08 14.63"}, "run_times": ["structure search with the learned potential PET-MAD and D3 (107 atoms): 343 s on 16 vCPUs (AMD EPYC).", "r²SCAN+rVV10 relaxation of the stack in our DFT code (107 atoms): 106 s on 16 vCPUs (AMD EPYC).", "r²SCAN+rVV10 gating of the stack with frozen ions in our DFT code, 2 runs (107 atoms): 155 to 158 s each on 16 vCPUs (AMD EPYC).", "r²SCAN+rVV10 dielectric response of the bulk crystal in our DFT code (2 atoms): 11 s on 16 vCPUs (AMD EPYC)."]}